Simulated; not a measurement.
{"formula": "V12CoGe3", "space_group": "Pmmm", "property": "magnetic ground state among collinear orders", "method": {"name": "r²SCAN", "program": "dft", "known_error": "On metals of V to Ni other than oxides and halides in our tests, it told rightly whether a magnet has a net moment or is an antiferromagnet in 82 of 96, made strong magnets' net moments 14% too large on average, and gave moments to 13 of 22 that have no magnetic order. Its competing phases and elements may have used any of our builds. Put on one zero, their energies agreed within 0.13 meV per atom in nine of ten, but about one magnetic run in fifty ended in another state."}, "notes": ["The moments are spins alone, and a site's is that within a sphere whose radius is about 0.4 of its atom's shortest bond.", "A label such as V1 counts that element's sites, in the structure's order.", "r²SCAN puts the magnetic metals Cr, Fe and Co too low in energy beside many of their compounds, so one that has been made can seem unstable, most of all where that element is among its competing phases.", "Plain r²SCAN's moments in the antiferromagnetic metals that we tested were about right where the measured ones are large, but 1 to 2 μB too high where those are about 2 μB or less. Plain r²SCAN also gives moments, small or large, to many metals that have no magnetic order."], "caution": "Some of these results are doubtful; see the notes after them.", "values": {"magnetic_order": "antiferromagnetic", "kind_of_order_is_decided_in_this_method": true, "net_moment_μB_per_formula_unit": 0.0, "site_moments_μB": {"V1": [0.2, -0.2], "V3": [0.15, -0.15], "V4": [0.3, -0.3], "V5": [0.15, -0.15], "Co": [0.88, -0.88]}, "list_of_orders": [{"order": "the ground state's order (spins opposed in none of the Co–Co pairs at 4.70 Å and all at 9.43 Å)", "energy_meV_per_magnetic_atom": -11.8}, {"order": "spins opposed in half of the Co–Co pairs at 4.70 Å and all at 9.43 Å", "energy_meV_per_magnetic_atom": -11.8}, {"order": "spins opposed in half of the Co–Co pairs at 4.70 Å and none at 9.43 Å (0.5 μB on Co)", "energy_meV_per_magnetic_atom": -1.6}, {"order": "spins opposed in all of the Co–Co pairs at 4.70 Å and all at 9.43 Å (0.5 μB on Co)", "energy_meV_per_magnetic_atom": -1.0}, {"order": "no moments", "energy_meV_per_magnetic_atom": 0}]}, "structure": {"cell": {"a": 4.695, "b": 4.714, "c": 9.422}, "sites": [["V", "2m", 0, 0.2561, 0], ["V", "2n", 0, 0.2452, 0.5], ["V", "2s", 0.5, 0, 0.1159], ["V", "2s", 0.5, 0, 0.3696], ["V", "4x", 0.2531, 0.5, 0.2452], ["Co", "1f", 0.5, 0.5, 0], ["Ge", "1h", 0.5, 0.5, 0.5], ["Ge", "2q", 0, 0, 0.25]], "relaxed_in": "r²SCAN", "starting_structure": "a guess, made by putting other elements into a known structure and scaling its cell"}, "ground_state": {"method": "r²SCAN", "program": "dft", "energy_above_hull_meV_per_atom": 14}, "notes_on_the_results": {"notes": ["By their coarse meshes of k-points, the list's energies can be several meV off.", "Spins are parallel out to 9.39 Å, and opposed in half of the Co–Co pairs at 9.43 Å and in none at 10.51 Å. The spins form alternating (001) layers, 9.4 Å apart. Only some starts reach its moments, and DFT often gives such a metal moments that the real one lacks, so this one's may not be real.", "This is the lowest state found from 11 collinear starts. The list's distances and energies, per Co, are from rougher runs with fewer k-points, on the structure relaxed from parallel spins. With the two compared states relaxed and with the full k-points, this state lies 14.3 meV per Co below the state without moments. The list leaves out further states, from −0.4 up."]}}